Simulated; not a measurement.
{"formula": "Mg2GeSe4", "space_group": "Pnma", "property": "relaxed structure and formation energy", "method": {"name": "r²SCAN", "program": "dft", "known_error": "On compounds other than oxides and halides in our tests, it missed measured formation enthalpies by 0.06 eV per atom and volumes by 1.6% on average. Its competing phases and elements may have used one too. Put on one zero, their energies agreed within 0.13 meV per atom in nine of ten, but about one magnetic run in fifty ended in another state."}, "notes": ["A learned potential took the relaxation's first steps, and DFT finished it. No distortion of lower symmetry was looked for, except any that an order of spins or orbitals brings, so the crystal may be unstable against one.", "The hull is built from a list of measured and predicted phases of these elements, in the same method. Most of those were relaxed by a learned potential and then loosely by DFT, which in a few left the potential's cell as it was.", "A label such as Mg1 counts that element's sites, in the structure's order.", "The formation energy is relative to hcp Mg, diamond Ge and trigonal Se.", "The gap in r²SCAN is typically 20 to 30% too narrow, by our tests."], "values": {"formation_energy_eV_per_atom": -0.992, "energy_above_hull_meV_per_atom": 0, "cohesive_energy_eV_per_atom": 3.48, "band_gap_eV": 1.87, "gap_is_direct": false, "least_direct_gap_eV": 2.02, "density_g_per_cm3": 4.32, "volume_Å3_per_atom": 24.02, "magnetic_order": "none", "dimensions_of_bonding": 3, "is_polar": false, "nearest_neighbours_Å": {"Ge–Se": 2.33, "Mg–Se": 2.69}, "neighbours": {"Mg1": "6 Se (2 at 2.71, 2 at 2.72 and 2 at 2.76 Å) [MgSe₆ octahedron, angles 83 to 97°]", "Mg2": "6 Se at 2.69 to 2.78 Å [MgSe₆ octahedron, angles 82 to 98°]", "Ge": "4 Se (1 at 2.33 and 3 at 2.38 Å) [GeSe₄ tetrahedron, angles 102 to 117°]", "Se1": "1 Ge at 2.38 Å and 3 Mg (1 at 2.69 and 2 at 2.71 Å)", "Se2": "1 Ge at 2.33 Å and 3 Mg (2 at 2.72 and 1 at 2.75 Å)", "Se3": "1 Ge at 2.38 Å and 3 Mg (2 at 2.76 and 1 at 2.78 Å)"}, "shortest_distances_of_other_pairs_Å": {"Mg–Ge": 3.47, "Mg–Mg": 3.93}, "lowest_mixture_of_other_formulas": [{"formula": "MgSe", "space_group": "P6_3mc", "share_of_atoms": 0.571, "formation_energy_eV_per_atom": -1.473, "structure_is_from": "the Materials Project"}, {"formula": "GeSe2", "space_group": "P2_1/c", "share_of_atoms": 0.429, "formation_energy_eV_per_atom": -0.317, "structure_is_from": "the Materials Project"}], "energy_above_that_mixture_meV_per_atom": -15}, "measured": ["Measured: band gap 2.02 eV (orthorhombic, single crystal)."], "structure": {"cell": {"a": 13.503, "b": 7.856, "c": 6.341}, "sites": [["Mg", "4a", 0, 0, 0], ["Mg", "4c", 0.2312, 0.25, 0.4968], ["Ge", "4c", 0.4116, 0.25, 0.9108], ["Se", "4c", 0.0709, 0.25, 0.748], ["Se", "4c", 0.4073, 0.25, 0.2787], ["Se", "8d", 0.168, 0.5157, 0.2458]], "relaxed_in": "r²SCAN", "before_relaxation": {"source": "a calculated one from the Materials Project", "space_group": "Pnma", "cell": {"a": 13.5, "b": 7.854, "c": 6.338}, "sites": [["Mg", "4a", 0, 0, 0], ["Mg", "4c", 0.2308, 0.25, 0.4973], ["Ge", "4c", 0.4114, 0.25, 0.9104], ["Se", "4c", 0.0708, 0.25, 0.7481], ["Se", "4c", 0.4071, 0.25, 0.2784], ["Se", "8d", 0.1681, 0.5156, 0.245]]}}, "notes_on_the_results": {"notes": ["Through its 6 Se, Mg1 shares edges with 4 Mg and 2 Ge, and corners with 4 Mg (Mg–Se–Mg 123 to 129°) and 2 Ge. Through its 6 Se, Mg2 shares edges with 2 Mg and 1 Ge, and corners with 8 Mg (Mg–Se–Mg 123 to 133°) and 4 Ge. Through its 4 Se, Ge shares edges with 3 Mg, and corners with 6 Mg.", "The MgSe in the mixture lies 11 meV per atom below a measured form, which is in space group Fm-3m (COD 9008673).", "Learned potentials relaxed some other structures of this formula and put them higher, and DFT didn't calculate them, so one may still be lower. The nearest are in space groups I-42m and Ama2, and are estimated to lie about 45 and 145 meV per atom higher.", "The relaxed crystal is itself among the listed phases, one from the Materials Project, and the Materials Project or the COD lists a sample in its space group.", "No moments survive from a start with parallel spins.", "The band gap is indirect, from Γ to a point near k = (0, 0, 0.33). The least direct gap lies at a point near k = (0, 0, 0.3). Here k is in the reciprocal axes of the conventional cell."]}, "run_times": {"relaxation_and_ground_state": ["The learned potential PET-MAD, first guess at the structure, which DFT may not use (28 atoms): 11 s on 4 vCPUs (Intel Xeon).", "r²SCAN single point (28 atoms, 18 k-points, spin-polarised): 48 s on 4 vCPUs (AMD EPYC).", "r²SCAN single point (28 atoms, 72 k-points): 17 s on 16 vCPUs (Intel Xeon).", "r²SCAN relaxation (28 atoms, 18 k-points, 4 steps): 14 s on 16 vCPUs (Intel Xeon).", "r²SCAN single point with band energies, 2 runs (28 atoms, 18 k-points): 14 s (bands at 23 k-points) and 15 s (bands at 37 k-points) on 16 vCPUs (AMD EPYC).", "Together these used 20 vCPU-minutes."]}}